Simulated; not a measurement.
{"formula": "Be3Mn4Si3O12S", "space_group": "P-43n", "property": "the elastic constants, and the bulk, shear and Young's moduli", "method": {"name": "small strains, starting from the crystal as relaxed in r²SCAN+U (U = 1.7 eV on Mn)", "program": "our DFT code", "run_in": "r²SCAN+U", "as_run": ["Our DFT code strained the relaxed crystal, in r²SCAN+U."], "in_general": "The cell is strained slightly along each independent direction, its atoms are relaxed, and the elastic constants are read from the stresses, in the ground state's own method and magnetic order. The moduli are Hill's means for a dense polycrystal at 0 K. They say how a perfect crystal gives at first, and nothing of when it yields or breaks. Our DFT code, VASP or ABINIT gives the forces and stresses, and our own scripts fit the constants to them. Outside our DFT code they also relax the atoms, and they correct VASP's stress for its cutoff."}, "notes": ["Our DFT code strained the relaxed crystal, in r²SCAN+U."], "structure": {"cell": {"a": 8.296}, "sites": [["Be", "6c", 0.25, 0.5, 0], ["Mn", "8e", 0.171, 0.171, 0.171], ["Si", "6d", 0.25, 0, 0.5], ["O", "24i", 0.0828, 0.3589, 0.6414], ["S", "2a", 0, 0, 0]], "relaxed_in": "r²SCAN+U (U = 1.7 eV on Mn)", "starting_structure": "a calculated one from the Materials Project"}, "values": {"bulk_modulus_in_GPa": 121, "shear_modulus_in_GPa": 47, "Young's_modulus_in_GPa": 125}, "notes_on_the_results": {"notes": ["Elastic constants in GPa (atoms relaxed under strains of about 1%, averaged over magnetic domains): C₁₁ = 171, C₁₂ = 95.5, C₄₄ = 55.0.", "A polycrystal, by Hill's mean: bulk modulus 121 GPa, shear modulus 47.3 GPa, Young's modulus 125 GPa, Poisson's ratio 0.33."]}, "run_times": {"this_calculation": ["Our DFT code, r²SCAN+U relaxation in a fixed cell for the elastic constants, 5 runs (46 atoms, 32 k-points, spin-polarised): from 78 s to 3.9 min (both of those: 5 steps) on 16 vCPUs, summing to 11 min."]}}